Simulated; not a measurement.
{"formula": "C7H6N2", "space_group": "P2_1", "property": "effective masses", "method": {"name": "r²SCAN+rVV10 without spin–orbit coupling or phonons, as the bare bands' conductivity masses, averaged over each edge's carriers at 300 K", "program": "The DFT code and BoltzTraP2 26.3.1"}, "notes": ["A carrier's mass is the harmonic mean over directions.", "The distance to the next band is the least at one k-point, among the states within 0.1 eV of the edge.", "Coordinates of k are in the reciprocal axes of the conventional cell.", "The remaining notes are on the crystal's structure and ground state.", "In a crystal of molecules, the gap in r²SCAN+rVV10 was typically 35 to 45% narrower than by G₀W₀ in our tests."], "structure": {"cell": {"a": 7.303, "b": 5.675, "c": 7.521, "beta": 118.13}, "sites": [["C", "2a", 0.0145, 0, 0.2632], ["C", "2a", 0.0512, 0.781, 0.1966], ["C", "2a", 0.1289, 0.0737, 0.4605], ["C", "2a", 0.2047, 0.6305, 0.3266], ["C", "2a", 0.279, 0.9175, 0.5934], ["C", "2a", 0.32, 0.6981, 0.5295], ["C", "2a", 0.4729, 0.5929, 0.7093], ["H", "2a", 0.0458, 0.23, 0.9589], ["H", "2a", 0.1088, 0.6121, 0.8433], ["H", "2a", 0.1004, 0.2412, 0.5116], ["H", "2a", 0.2329, 0.4626, 0.2751], ["H", "2a", 0.4131, 0.0579, 0.8964], ["H", "2a", 0.451, 0.9241, 0.2696], ["N", "2a", 0.4025, 0.9286, 0.7961], ["N", "2a", 0.4809, 0.2317, 0.1335]], "relaxed_in": "r²SCAN+rVV10", "starting_structure": "a measured one from the Crystallography Open Database"}, "values": {"electron_mass_mₑ": 3.8, "electron_masses_by_direction_mₑ": {"at 8° from the normal to the bc plane": 2.1, "at 8° from c": 5.0, "along b": 8.9}, "electron_density_of_states_mass_mₑ": 3.9, "effective_density_of_conduction_states_at_300_K_per_cm3": 1.9e+20, "conduction_bottom_at": "zone-boundary point k = (0.5, 0, −0.5)", "distance_to_the_next_conduction_band_eV": 0.08, "hole_mass_mₑ": 8.0, "hole_masses_by_direction_mₑ": {"along b": 4.4, "at 7° from [101]": 8.1, "at 6° from [10−1]": 41}, "hole_density_of_states_mass_mₑ": 15, "effective_density_of_valence_states_at_300_K_per_cm3": 1.5e+21, "valence_top_at": "near k = (0.01, 0.36, 0.45)", "distance_to_the_next_valence_band_eV": 0.0}, "ground_state": {"method": "r²SCAN+rVV10", "program": "dft", "energy_above_hull_meV_per_atom": 216, "magnetic_order": "none"}, "notes_on_the_results": {"on_the_method": {"known_error": "We have no test on crystals of molecules or on bands as narrow as its electrons' and holes', whose masses depend strongly on the functional, and whose real carriers often hop as small polarons."}}, "run_times": {"this_property": ["r²SCAN+rVV10 single point with band energies, 5 runs (30 atoms, 36 k-points): from 10 s (bands at 65 k-points) to 22 s (bands at 320 k-points) on 16 vCPUs, summing to 82 s.", "r²SCAN+rVV10 single point with band energies (30 atoms, 36 k-points, bands at 1 k-point): 11 s on 4 vCPUs (Intel Xeon).", "BoltzTraP2, band interpolation and Boltzmann transport (30 atoms, 4 bands, 564 irreducible k-points): 6 s on 4 vCPUs (AMD EPYC).", "Together these used 23 vCPU-minutes."]}}